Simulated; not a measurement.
{"formula": "CaSF", "space_group": "I4/mmm", "property": "spin–orbit splittings at the band edges", "method": {"name": "r²SCAN with spin–orbit coupling", "program": "dft", "known_error": "In our tests on 11 semiconductors with no atom heavier than tellurium, r²SCAN's split-off energies were typically 5% under the measured ones (in Carrier and Wei, arXiv:cond-mat/0403409), while its gaps are usually too narrow, and its spin splittings have had only one test against measurement (Sakano et al., arXiv:1205.3005)."}, "notes": ["The bands, and so the gap, were made self-consistent with spin–orbit coupling, with no atom moved.", "The crystal has an inversion, which with time reversal keeps every level twofold, so no band's spins are split.", "Coordinates of k are in the reciprocal axes of the conventional cell.", "The remaining notes are on the crystal's structure and ground state.", "The gap in r²SCAN is typically 20 to 30% too narrow, by our tests."], "values": {"r²SCAN_gap_without_the_coupling_eV": 2.28, "r²SCAN_gap_with_the_coupling_eV": 2.25, "valence_top_at": "zone-boundary point k = (0, 0, 1)", "conduction_bottom_at": "zone-boundary point k = (0, 0, 1)", "valence_spin_splitting_meV": 0, "valence_spin_splitting_coefficient_α_eV_Å": 0, "conduction_spin_splitting_meV": 0, "conduction_spin_splitting_coefficient_α_eV_Å": 0}, "structure": {"cell": {"a": 3.821, "c": 14.526}, "sites": [["Ca", "4e", 0, 0, 0.1565], ["S", "4e", 0, 0, 0.428], ["F", "4d", 0, 0.5, 0.25]], "relaxed_in": "r²SCAN", "starting_structure": "a guess, made by putting other elements into another crystal's structure, and relaxing or resizing it with learned potentials"}, "ground_state": {"method": "r²SCAN", "program": "dft", "energy_above_hull_meV_per_atom": 56, "magnetic_order": "none"}, "notes_on_the_results": {"notes": ["Without the coupling, neither edge is a threefold level that lies clear of the other bands, so no split-off energy is given.", "The remaining notes are on the crystal's structure and ground state.", "The crystal's relaxation began in space group C2/m with 6 atoms in the primitive cell, and ended within 0.03 Å of the higher symmetry of space group I4/mmm."]}, "run_times": {"this_property": ["r²SCAN+SOC single point with band energies (6 atoms, 108 k-points, with a search for the band edges over many further k-points): 5 s on 16 vCPUs (AMD EPYC)."]}}